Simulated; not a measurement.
{"formula": "Ti5Bi", "space_group": "Cmmm", "property": "magnetocrystalline anisotropy and orbital moments", "method": {"name": "r²SCAN with spin–orbit coupling, in the projected form, by second variation, summed by tetrahedra", "program": "dft", "known_error": "On 20 ferromagnetic metals in our tests, given their measured structures and orders, it had the measured easy direction for 16 and the anisotropy constant within a factor of two for 10, but another order can reverse its sign. r²SCAN has no unique form for spins that can tilt. On 60 random magnets with small cells, in the DFT code but with smearing, older PAW data and coarser k-meshes, the spin–orbit part in its multicollinear form, which we trust less, differed from the projected form's by a median of 21%, and had the other sign for 6. In the projected form, second variation came within 10% of self-consistent runs for 56 of the 58 of those that had both."}, "notes": ["With so heavy an element, second variation can be a third off a self-consistent result.", "The anisotropy is for 0 K, and includes the dipolar energy. We haven't tested the orbital moments against measurements.", "The remaining notes are on the crystal's structure and ground state.", "r²SCAN can give a metal moments that are too large, or that the real one lacks, and can choose the wrong order."], "values": {"anisotropy_constant_MJ_per_m3": 0.11, "anisotropy_energy_meV_per_magnetic_atom": 0.08, "easy_axis": "[1 −0.16 0]", "hard_axis": "c", "direction_is_clear_of_the_k_point_error": true, "orbital_moments_μB": {"spins along [1 −0.16 0]": {"Ti1": -0.02, "Ti2": 0.003}, "spins along [1 0.60 0]": {"Ti1": 0.001, "Ti2": -0.003}}}, "structure": {"cell": {"a": 4.15, "b": 13.269, "c": 4.045}, "sites": [["Ti", "2a", 0, 0, 0], ["Ti", "4i", 0, 0.3243, 0], ["Ti", "4j", 0, 0.1764, 0.5], ["Bi", "2c", 0.5, 0, 0.5]], "relaxed_in": "r²SCAN", "starting_structure": "a calculated one from the Alexandria database"}, "ground_state": {"method": "r²SCAN", "program": "dft", "energy_above_hull_meV_per_atom": 19, "magnetic_order": "antiferromagnetic"}, "notes_on_the_results": {"notes": ["In the calculated order, spins are parallel out to 4.05 Å, and opposed in all of the Ti1–Ti1 pairs at 4.15 Å and in all at 5.80 Å. An element's sites are numbered as they come in the structure. The real crystal's pattern can be another.", "Spin–orbit coupling is added to the collinear state by second variation. In r²SCAN the spin moments within atomic spheres are Ti1 ±1.25, Ti2 ±0.05 μB.", "The easiest direction is [1 −0.16 0]. Spins along [1 0.60 0] cost 0.080 meV per magnetic atom more, and along c, the hardest, 0.139. The barrier between the first two is K = 0.115 MJ/m³, to within about 0.007 from the k-points and how they are summed. The order has less symmetry than the crystal, and this is for the domain whose spins are reversed by the shortest step along [1 −1 0] and kept by that along [110].", "In meV per magnetic atom, the energy along [1 0.60 0] less that along [1 −0.16 0] is made of +0.089 from spin–orbit coupling in second variation with smearing, −0.005 from removing the smearing and −0.004 from the dipolar fields between the atoms (without a sample's shape). Half the change in each element's spin–orbit energy is Ti +0.056, Bi +0.032. That splits what two elements cause together equally between them, and would add up to the first part if second order were exact.", "Orbital moments are means over a site's atoms, projected on orthogonalised (Löwdin) atomic orbitals, in second variation, and positive where parallel to the atom's spin.", "The dipolar part is summed over the spin density of the run without spin–orbit coupling. It leaves out each atom's field on itself, taking an atom to be all the points that lie nearest to it.", "In its projected form, r²SCAN sees the spin density only along the direction that is being tested, so a tilt of the spins away from that direction has no exchange field.", "The finest k-mesh has 1,440 points. The directions' energies are summed on it by tetrahedra, which have no smearing but converge more slowly with the k-mesh. The density, the spin and orbital moments and the elements' shares have a Gaussian smearing of 0.1 eV. The PAW data and the cutoff, of 396 eV, are the defaults of the DFT code."]}, "run_times": {"this_property": ["r²SCAN single point (12 atoms, 180 k-points, spin-polarised): 15 s on 8 vCPUs (Intel Xeon).", "NumPy and SciPy, dipolar sum over the spin density: 4 s on 8 vCPUs (Intel Xeon).", "r²SCAN single point with force-theorem magnetic anisotropy, continued from the converged state (12 atoms, 180 k-points, 1,440-point k-mesh for the non-self-consistent bands, spin-polarised): 4.4 min on 8 vCPUs (Intel Xeon).", "Together these used 38 vCPU-minutes."]}}